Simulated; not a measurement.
{"formula": "Ba2Cu2P2Te2O13", "space_group": "C2/c", "property": "orbital make-up of the electronic states", "method": {"name": "r²SCAN+U (U = 3 eV on Cu), with Löwdin's projections of the states", "program": "our DFT code", "known_error": "In our tests on eleven compounds of Cr to Ni, VASP's U, which acts on other orbitals than our DFT code's, gave the d states 1 to 9 points more of the valence edge, in one made the lowest empty state another band's, and moved the d states' centre up by up to 0.4 eV and the anion's p down by up to 0.6 in the five where those were compared, while another choice of orbitals often changes a share by 10 to 60% of itself."}, "notes": ["Our DFT code projects the states on free atoms' orbitals, made orthogonal by Löwdin's method, and our own script averages over energy, so counts and shares are approximate.", "A shell's centre is the mean energy of the middle 80% of its filled states, over all its element's atoms, and its marks are the means around their 10% and 90% points. Its count includes its share of the bonds, so a formally empty shell has one too.", "What a shell has below the lowest energy that is counted, as in the 2s bands of N, O and F, is left out, so its count can be short.", "Energies are from the valence-band top, and states are counted down to −12 eV, or −17 for Ba 5p and Te 5s. A shell may have gaps between its marks, so its centre is a mean and needn't be a level. Weight in a distant band can pull a mark far out, and the centre too.", "The U lowers the filled states of the shell that it acts on and raises the empty ones, so these figures depend on its size.", "The shares of the highest filled and the lowest empty state are means over any states that are degenerate with them. Those within 0.3 eV can differ, since a flatter band nearby can outweigh that state.", "The rest of the states lies in shells that aren't named, such as most elements' outer s, or in no orbital, as between the atoms. Most metals' empty p shells aren't projected on, so their neighbours' counts and shares take in part of that weight.", "The empty d shell of Ba is projected on for the shares, and not for the counts.", "The d shell of Ba is wide enough to take in part of the neighbours' states, so its weight in the filled states can be too high.", "These states are calculated without spin–orbit coupling, which would split Ba 5p and Te 5p.", "The remaining notes are on the crystal's structure and ground state.", "In our tests on ten oxides and oxychlorides of divalent Cu, the gap in r²SCAN with a U missed measured ones by 0.4 eV on average, and was from 1.0 too narrow to 0.4 too wide.", "r²SCAN+U can choose the wrong magnetic order, or give one to a crystal that really has none."], "caution": "The crystal's structure or ground state is in some doubt; see the notes after the results.", "structure": {"cell": {"a": 17.677, "b": 7.352, "c": 9.201, "beta": 100.07}, "sites": [["Ba", "8f", 0.1438, 0.1304, 0.6072], ["Cu", "4c", 0.25, 0.25, 0], ["Cu", "4e", 0, 0.1919, 0.25], ["P", "8f", 0.1638, 0.334, 0.268], ["Te", "8f", 0.0587, 0.3453, 0.9291], ["O", "4e", 0, 0.7834, 0.25], ["O", "8f", -0.0001, 0.207, 0.4604], ["O", "8f", 0.1112, 0.1692, 0.2891], ["O", "8f", 0.1154, 0.4719, 0.163], ["O", "8f", 0.1411, 0.1866, 0.9297], ["O", "8f", 0.1966, 0.4157, 0.4177], ["O", "8f", 0.2315, 0.2585, 0.1996]], "relaxed_in": "r²SCAN+U (U = 3 eV on Cu)", "starting_structure": "a measured one from the Crystallography Open Database"}, "values": {"filled_shells": {"Ba 5p": {"electrons_per_atom": 6.0, "centre_eV": -10.42, "lower_mark_eV": -10.6, "upper_mark_eV": -9.3}, "Cu 3d": {"electrons_per_atom": 9.2, "centre_eV": -3.29, "lower_mark_eV": -5.4, "upper_mark_eV": -1.5}, "P 3p": {"electrons_per_atom": 1.1, "centre_eV": -5.03, "lower_mark_eV": -6.4, "upper_mark_eV": -2.6}, "Te 5s": {"electrons_per_atom": 1.4, "centre_eV": -8.2, "lower_mark_eV": -10.7, "upper_mark_eV": -0.8}, "Te 5p": {"electrons_per_atom": 1.9, "centre_eV": -4.36, "lower_mark_eV": -6.7, "upper_mark_eV": -1.1}, "O 2p": {"electrons_per_atom": 5.1, "centre_eV": -2.78, "lower_mark_eV": -6.3, "upper_mark_eV": -0.7}}, "shares_within_0.3_eV_of_the_valence_band_top_percent": {"O 2p": 77, "Cu 3d": 13, "Te 5p": 3, "Te 5s": 3, "Ba 5d": 1, "the rest": 3}, "shares_within_0.3_eV_of_the_conduction_band_bottom_percent": {"Cu 3d": 65, "O 2p": 24, "Te 5p": 3, "Ba 5d": 1, "the rest": 6}, "shares_of_the_highest_filled_state_percent": {"O 2p": 70, "Cu 3d": 10, "Te 5p": 10, "Te 5s": 7, "the rest": 3}, "shares_of_the_lowest_empty_state_percent": {"Cu 3d": 65, "O 2p": 20, "Te 5p": 6, "Ba 5d": 1, "the rest": 8}}, "ground_state": {"method": "r²SCAN+U", "program": "our DFT code", "energy_above_hull_meV_per_atom": 0, "magnetic_order": "ferrimagnetic"}, "notes_on_the_results": {"notes": ["The highest energy at which Ba 5p holds most of the states is −10.33 eV, and the next band begins 0.10 eV above that.", "The remaining notes are on the crystal's structure and ground state.", "Its opposed Cu moments are equal, as in an antiferromagnet, and it counts as ferrimagnetic only because no symmetry relates their sites.", "The electrons with a U may settle in several states, and this is the lowest that a search found in this cell."]}, "run_times": {"this_property": ["Our DFT code, r²SCAN+U single point with density of states, 2 runs (42 atoms, 48 k-points, 384-point k-mesh for the density of states, spin-polarised): 3.9 to 4.4 min each on 16 vCPUs (AMD EPYC).", "Of these, the runs added for the analysis of the shells (methods run: r²SCAN+U) used 71 vCPU-minutes.", "Of these, the runs added for the analysis of the band edges (methods run: r²SCAN+U) used 62 vCPU-minutes.", "A calculation may also rest on runs that weren't added for it."]}}